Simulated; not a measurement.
{"formula": "Eu2BiS4", "space_group": "Pnma", "property": "relaxed structure and formation energy", "method": {"name": "r²SCAN", "program": "dft", "known_error": "On compounds other than oxides and halides in our tests, it missed measured formation enthalpies by 0.06 eV per atom and volumes by 1.6% on average. Its competing phases and elements may have used any of our builds. Put on one zero, their energies agreed within 0.13 meV per atom in nine of ten, but about one magnetic run in fifty ended in another state."}, "notes": ["A learned potential took the relaxation's first steps, and DFT finished it. No distortion of lower symmetry was looked for, except any that an order of spins or orbitals brings, so the crystal may be unstable against one.", "The values with spin–orbit coupling rest on a further run, with no atom moved and the spins started along c. All the others leave it out. In our tests on four compounds of Pb, formation energies lay 0.12 eV per atom below measured enthalpies on average without the coupling, and 0.03 below with it.", "The hull is built from a list of measured and predicted phases of these elements, in the same method. Most of those were relaxed by a learned potential and then loosely by DFT, which in a few left the potential's cell as it was.", "Without spin–orbit coupling, which lowers free atoms of Tl, Pb, Bi and Po, the cohesive energy is too high.", "The states at the Fermi level are averaged over about 0.1 eV.", "A label such as Eu1 counts that element's sites, in the structure's order.", "Our list of phases has no other structure of this formula, so none was compared.", "r²SCAN can make the volume of a compound of divalent Eu 5% too small.", "r²SCAN can choose the wrong magnetic order in a metal."], "values": {"formation_energy_eV_per_atom": -1.638, "energy_above_hull_meV_per_atom": 0, "cohesive_energy_eV_per_atom": 4.28, "band_gap_eV": 0.0, "states_at_fermi_level_per_eV_per_atom": 1.13, "unenhanced_sommerfeld_coefficient_mJ_per_K2_per_mol_of_atoms": 2.67, "density_g_per_cm3": 6.22, "volume_Å3_per_atom": 24.46, "magnetic_order": "ferromagnetic", "kind_of_order_is_decided_in_this_method": true, "net_moment_μB_per_formula_unit": 13.0, "formation_energy_with_spin_orbit_eV_per_atom": -1.601, "band_gap_with_spin_orbit_eV": 0.0, "states_at_fermi_level_with_spin_orbit_per_eV_per_atom": 1.14, "dimensions_of_bonding": 3, "is_polar": false, "nearest_neighbours_Å": {"Bi–S": 2.65, "Eu–S": 2.83}, "neighbours": {"Eu1": "7 S at 2.83 to 3.03 Å", "Eu2": "8 S (7 at 2.95 to 3.04 and 1 at 3.53 Å)", "Bi": "6 S at 2.65 to 3.04 Å", "S1": "2 Bi at 2.68 Å (98° apart) and 3 Eu (1 at 3.00, 1 at 3.03 and 1 at 3.53 Å)", "S2": "5 Eu (2 at 2.83, 1 at 2.85 and 2 at 2.95 Å)", "S3": "1 Bi at 2.65 Å and 4 Eu (2 at 2.93 and 2 at 2.97 Å)", "S4": "3 Bi (2 at 3.00 and 1 at 3.04 Å) and 3 Eu (1 at 3.03 and 2 at 3.04 Å)"}, "shortest_distances_of_other_pairs_Å": {"Bi–Bi": 4.0}, "lowest_mixture_of_other_formulas": [{"formula": "Eu3S4", "space_group": "I-43d", "share_of_atoms": 0.5, "formation_energy_eV_per_atom": -2.19, "structure_is_from": "the Materials Project"}, {"formula": "Bi2S3", "space_group": "Pnma", "share_of_atoms": 0.357, "formation_energy_eV_per_atom": -0.427, "structure_is_from": "the Materials Project"}, {"formula": "EuS", "space_group": "Fm-3m", "share_of_atoms": 0.143, "formation_energy_eV_per_atom": -2.456, "structure_is_from": "the Materials Project"}], "energy_above_that_mixture_meV_per_atom": -40}, "structure": {"cell": {"a": 11.64, "b": 4.043, "c": 14.549}, "sites": [["Eu", "4c", 0.1105, 0.25, 0.0983], ["Eu", "4c", 0.2704, 0.25, 0.3474], ["Bi", "4c", 0.0628, 0.25, 0.6073], ["S", "4c", 0.0197, 0.25, 0.2911], ["S", "4c", 0.06, 0.25, 0.9064], ["S", "4c", 0.2588, 0.25, 0.6997], ["S", "4c", 0.3268, 0.25, 0.9829]], "relaxed_in": "r²SCAN", "before_relaxation": {"source": "a calculated one from the Materials Project", "space_group": "Pnma", "cell": {"a": 11.627, "b": 4.052, "c": 14.581}, "sites": [["Eu", "4c", 0.11, 0.25, 0.0978], ["Eu", "4c", 0.2701, 0.25, 0.3457], ["Bi", "4c", 0.0631, 0.25, 0.6067], ["S", "4c", 0.0172, 0.25, 0.2905], ["S", "4c", 0.0613, 0.25, 0.9062], ["S", "4c", 0.2603, 0.25, 0.6985], ["S", "4c", 0.3288, 0.25, 0.9821]]}}, "notes_on_the_results": {"notes": ["Through its 7 S, Eu1 shares faces with 2 Eu, edges with 6 Eu and 2 Bi, and corners with 4 Eu and 3 Bi. Through its 8 S, Eu2 shares faces with 4 Eu, edges with 2 Eu and 5 Bi, and corners with 6 Eu and 2 Bi. Through its 6 S, Bi shares edges with 7 Eu and 4 Bi, and corners with 5 Eu.", "The formation energy is relative to distorted bcc Eu (antiferromagnetic in r²SCAN), rhombohedral Bi and orthorhombic S₈.", "The relaxed crystal is itself among the listed phases, one from the Materials Project, and the Materials Project or the COD lists a sample in its space group.", "Its Fermi level lies about 0.2 eV below a gap of about 1.2 eV, with 4 holes between them for every 28 atoms. r²SCAN puts europium's filled 4f states too high, which often closes a gap, and then makes its magnetic order unreliable. In that functional the crystal's electrons nearly fill whole bands, so the real one may well be a semiconductor."]}, "run_times": {"relaxation_and_ground_state": ["The learned potential PET-OMat, first guess at the structure, which DFT may not use (28 atoms): 12 s on 4 vCPUs (AMD EPYC).", "r²SCAN single point (28 atoms, 12 k-points, spin-polarised): 44 s on 4 vCPUs (AMD EPYC).", "r²SCAN single point, 15 runs (spin-polarised): from 28 s (28 atoms, 84 k-points, light settings) to 2.0 min (56 atoms, 54 k-points, light settings) on 16 vCPUs (AMD EPYC), summing to 13 min.", "r²SCAN relaxation (28 atoms, 56 k-points, spin-polarised, 6 steps): 78 s on 16 vCPUs (AMD EPYC).", "r²SCAN single point with band energies, 3 runs (28 atoms, 144 k-points, spin-polarised): from 49 s (bands at 10 k-points) to 2.1 min (bands at 85 k-points) on 16 vCPUs (AMD EPYC), summing to 4.1 min.", "r²SCAN single point with density of states (28 atoms, 32 k-points, 256-point k-mesh for the density of states, spin-polarised): 52 s on 16 vCPUs (AMD EPYC).", "r²SCAN+SOC single point with density of states (28 atoms, 32 k-points, 256-point k-mesh for the density of states): 2.7 min on 16 vCPUs (AMD EPYC).", "Together these used 5.9 vCPU-hours."]}}